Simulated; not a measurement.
{"formula": "CrP4", "space_group": "C2/c", "property": "relaxed structure and ground state", "method": {"name": "PBE+U (U = 2.8 eV on Cr)", "program": "dft", "in_general": "The crystal is relaxed with density functional theory in a plane-wave PAW code, using PBE+U, with spin. That is PBE, a GGA functional, with Dudarev's U of 2.4 eV on V, 2.8 eV on Cr, 3.9 eV on Mn, 3.5 eV on Fe, 3.32 eV on Co, 6.2 eV on Ni, 4.38 eV on Mo and 6.2 eV on W. DFT starts from a learned potential's guess (PET-MAD or PET-OMat) where that lies near the starting structure, and from the starting structure too where the guess goes far. A few collinear magnetic orders are tried wherever a moment survives, and the relaxation keeps the starting symmetry unless such an order, or an order of the orbitals, lowers it. All this is at 0 K, for perfectly ordered crystals, without zero-point energy, spin–orbit coupling or long-range dispersion forces. Each U acts on the metal's d orbitals, made orthogonal to its neighbours' orbitals. The values are those that Wang et al. use (2021, Sci. Rep. 11, 15496), but we refitted V's, Cr's and Fe's to measured enthalpies, since theirs act on other orbitals and are too strong on these. With a U the d electrons can settle in several states. So where a magnetic ion's electrons have a choice of orbitals, or a magnet has little or no gap, the DFT code searches for the lowest state within the cell. Where its orbitals have less symmetry than the crystal, the atoms are free to follow.", "caveats": ["The U was chosen for oxides and halides, and favours moments. In our tests of r²SCAN+U the alloy FeAl, which has no magnetic order, got 2.7 μB on Fe."]}, "notes": ["The U was chosen for oxides and halides, and favours moments. In our tests of r²SCAN+U the alloy FeAl, which has no magnetic order, got 2.7 μB on Fe."], "structure": {"cell": {"a": 5.229, "b": 11.016, "c": 6.12, "beta": 112.27}, "sites": [["Cr", "4e", 0, 0.0776, 0.25], ["P", "8f", 0.2272, 0.2659, 0.8135], ["P", "8f", 0.2279, 0.4202, 0.3166]], "relaxed_in": "PBE+U (U = 2.8 eV on Cr)", "starting_structure": "a calculated one from the Materials Project", "before_relaxation": {"space_group": "C2/c", "cell": {"a": 5.174, "b": 10.696, "c": 5.725, "beta": 110.62}, "sites": [["Cr", "4e", 0, 0.061, 0.25], ["P", "8f", 0.2263, 0.2801, 0.8097], ["P", "8f", 0.2274, 0.4114, 0.3226]]}}, "values": {"volume_Å3_per_atom": 16.31, "density_g_per_cm3": 3.58, "band_gap_eV": 0.57, "least_direct_gap_eV": 0.96, "magnetic_order": "antiferromagnetic", "net_spin_moment_μB_per_formula_unit": 0.0, "largest_atomic_spin_moment_μB": 1.84}, "notes_on_the_results": {"notes": ["Relaxed CrP₄: space group C2/c, 10 atoms in the primitive cell, 16.31 Å³ per atom, 3.58 g/cm³", "Neighbours: Cr has 6 P (2 at 2.36, 2 at 2.37 and 2 at 2.49 Å) [CrP₆ octahedron, angles 86 to 94°]. P1 has 3 P (1 at 2.20, 1 at 2.23 and 1 at 2.24 Å) and 1 Cr at 2.36 Å. P2 has 2 P at 2.21 and 2.24 Å and 2 Cr at 2.37 and 2.49 Å. The shortest Cr–Cr distance is 3.50 Å.", "Formation energy: not given, since in PBE+U it is measured from an energy of Cr fitted to oxides and halides, which may not hold here. In our tests in r²SCAN+U such fitted energies put FeS₂, MoS₂, VN, WC and NiAl 0.3 to 0.6 eV per atom above their measured enthalpies.", "Energy above competing phases: not given, for the same reason.", "Magnetism: antiferromagnetic, with no net moment. Spins are opposed in all of the Cr–Cr pairs at 3.50 Å and in none at 4.96 Å. The spins form alternating (1 0 −1) layers, 2.3 Å apart. The moments within atomic spheres, whose radii are about 0.4 of each atom's shortest bond and so grow with it, are Cr ±1.84 μB.", "This is the lowest state found from 11 collinear starts. On the structure relaxed from parallel spins, rougher runs with fewer k-points give the states these energies in meV per Cr, by the share of Cr–Cr pairs that are opposed: parallel, 0; none at 3.61 Å, half at 4.86 Å, half at 6.05 Å and half at 6.09 Å (2.3 μB on Cr), +0.6; this order (all at 3.61 Å, none at 4.86 Å, none at 6.05 Å and all at 6.09 Å), +8.3; all at 3.61 Å, half at 4.86 Å, half at 6.05 Å and half at 6.09 Å, +10.4. With each relaxed and with the full k-points, this state lies 24 meV per Cr below parallel spins. The list leaves out further states, from +12.0 up. In the list, the states at 0 and +0.6 are metals.", "This order ends lower than in the list, after a relaxation that strains the crystal by up to 2.2% and shifts atoms by up to 0.06 Å.", "Occupations of the d shells' natural orbitals, out of 1 for each spin, with U = 2.8 eV on Cr: Cr, majority 0.94 × 2, 0.89, 0.49, 0.46 and minority 0.72, 0.35, 0.32, 0.08, 0.06.", "Band gap (PBE+U): 0.57 eV, indirect. The least direct gap is 0.96 eV. That is in the zone of the magnetic cell, which is twice as large as the crystal's primitive cell and folds its bands."], "on_the_method": {"caveats": ["Formation energy: not given, since in PBE+U it is measured from an energy of Cr fitted to oxides and halides, which may not hold here. In our tests in r²SCAN+U such fitted energies put FeS₂, MoS₂, VN, WC and NiAl 0.3 to 0.6 eV per atom above their measured enthalpies."]}}, "run_times": {"this_calculation": ["PBE+U single point, 11 runs (10 atoms): from 6 s (80 k-points, spin-polarised) to 17 s (240 k-points, spin-polarised, light settings) on 4 vCPUs (AMD EPYC), summing to 2.1 min.", "PBE+U single point, 11 runs (spin-polarised): from 8 s (20 atoms, 120 k-points, light settings) to 33 s (20 atoms, 320 k-points) on 16 vCPUs, summing to 2.9 min.", "PBE+U search for the lowest filling of the orbitals (10 atoms, 3×3×3 k-mesh, spin-polarised, light settings): 19 s on 4 vCPUs (AMD EPYC).", "PBE+U relaxation, 4 runs (spin-polarised): from 12 s (20 atoms, 60 k-points, 7 steps) to 59 s (10 atoms, 294 k-points, 8 steps) on 16 vCPUs, summing to 1.8 min.", "PBE+U single point with band energies, 3 runs (20 atoms, 320 k-points, spin-polarised): from 16 s (bands at 27 k-points) to 45 s (bands at 147 k-points) on 16 vCPUs, summing to 95 s.", "Together these used 1.8 vCPU-hours."]}}